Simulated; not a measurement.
{"material": "amorphous As₂₆Se₆₉S₅", "nominal_atomic_percent": {"As": 26.0, "S": 5.0, "Se": 69.0}, "how_its_cells_were_made": "A learned potential (a NEP) cooled 6 melts of about 100 atoms (starting temperature 1200 K) at 0.7 K/ps, under 0.3 GPa, and another, PET-MAD, annealed them. VASP, in r²SCAN+rVV10 without spin, then relaxed each glass's atoms and volume at 0 K. The melts were cooled under a load, which was chosen to bring six trial glasses near their measured densities. So fast a quench leaves more disorder than a real glass has, and the composition may really crystallise or unmix.", "cells": 6, "density": {"method": "The volume that VASP's r²SCAN+rVV10 gave after the learned potential's quench.", "known_error": "It was about 4% under the measured density in 32 chalcogenide glasses and films.", "g_per_cm3": 4.21}, "thermal_conductivity": {"method": "Calculated by the harmonic theory of Allen and Feldman, in r²SCAN+rVV10 without spin, by our plane-wave PAW DFT code. That relaxed each cell's atoms again at its volume, to 0.003 eV/Å, and found its force constants by perturbation theory, at 300 eV and Γ. They were interpolated to 4×4×4 wavevectors, with the long-ranged forces of the Born charges. Those forces are left out in cells 1 and 4, where the filled and empty levels at that k-point, which may be a defect's, lie within 0.5 eV, and the levels there are smeared by 0.05 eV. A mode's diffusivity sums its couplings to the others by the heat flux, and we gave that sum's delta function a Gaussian's standard deviation of 0.36 to 0.38 meV, which is four spacings of the lower half of the modes. The modes have Bose–Einstein statistics, and the structure is frozen at every temperature. Anharmonicity, the long free paths of sound waves, any electrons' heat and a film's interfaces are left out.", "known_error": "It usually reads low, and it failed its check on changes. For about 35 chalcogenide glasses and films at room temperature, it gave a median of about 0.75 of the measured value, and 0.6 to 1.15 for eight in ten. Most bulk selenides read about 0.7, as did Ge₂Sb₂Te₅, the best-measured film, while one laboratory's films and two Te-rich glasses mostly read high. It followed the changes among bulk Ge–Ga–Se glasses, but among like tellurides it did worse than assuming none. Other temperatures are unchecked, and many such glasses soften or crystallise below 600 K.", "numerical_tests": "In tests on about ten chalcogenide cells, another k-point moved the value at 300 K by up to 4%, and the recommended 500 eV by about 1% at most. Leaving out the Born charges' forces lowered it by 2 to 6%. VASP's force constants, with our own sum, gave 7% more in one cell. Twice the atoms moved GeSe₂'s by −1 ± 3%.", "cautions": ["Some of these results are doubtful; see the notes after them."], "at_300_k_w_per_m_k": 0.142, "its_standard_error_over_the_cells": 0.002, "by_cell_at_300_k_w_per_m_k": {"1": 0.141, "2": 0.144, "3": 0.134, "4": 0.142, "5": 0.146, "6": 0.145}, "thermal_diffusivity_at_300_k_mm2_per_s": 0.108, "by_temperature_w_per_m_k": {"100 K": 0.129, "150 K": 0.137, "200 K": 0.14, "250 K": 0.141, "300 K": 0.142, "400 K": 0.143, "500 K": 0.143, "600 K": 0.144}, "notes_on_the_results": {"cautions": ["In cell 5, some interpolated modes away from Γ are imaginary, and are left out."]}}, "minimum_thermal_conductivity": {"method": "Cahill and Pohl's formula, for comparison, with the speeds of sound from Voigt's averages of VASP's r²SCAN+rVV10 elastic constants. For those a learned potential proposed how the ions follow a strain.", "known_error": "It reads high. For about 35 chalcogenides, the value at 300 K was a median 1.3 times the measured one, and 1.1 to 2.1 for eight in ten. Such cells' Young's moduli average about 14% under the measured ones, so the speeds are probably a little low.", "longitudinal_and_transverse_speeds_km_per_s": [2.01, 1.05], "at_300_k_w_per_m_k": 0.24, "at_high_temperature_w_per_m_k": 0.24}, "thermodynamics": {"method": "Our harmonic sums over the same r²SCAN+rVV10 modes of our DFT code, at constant volume.", "known_error": "They weren't checked against measurements. They leave out anharmonicity, expansion, the glass transition and the configurational entropy.", "heat_capacity_j_per_g_k": {"100 K": 0.231, "150 K": 0.273, "200 K": 0.295, "250 K": 0.306, "300 K": 0.313, "400 K": 0.32, "500 K": 0.324, "600 K": 0.326}, "vibrational_entropy_at_300_k_j_per_k_and_mole_of_atoms": 42.4, "zero_point_energy_mev_per_atom": 26.3}, "vibrations": {"method": "Our sums over the same harmonic r²SCAN+rVV10 modes and Allen–Feldman diffusivities of our DFT code, with the cells pooled. A participation ratio is 1 where all atoms share a mode's energy equally.", "known_error": "They weren't checked against measurements. In four cells of various glasses, VASP's wavenumbers agreed within about 5 cm⁻¹ (root mean square). So small a cell describes the lowest band poorly, and overstates a localised mode's participation ratio.", "columns": ["per cent of the modes", "their mean diffusivity in mm²/s", "per cent of the conductivity at 300 K", "their mean participation ratio at Γ", "per cent of the infrared intensity at Γ, by the Born charges of cells 2, 3, 5 and 6"], "by_wavenumber_per_cm": {"0 to 50": [19.2, 0.273, 51.2, 0.47, 1.2], "50 to 100": [25.6, 0.133, 33.1, 0.43, 5.6], "100 to 150": [15.6, 0.054, 8.0, 0.26, 4.7], "150 to 200": [2.8, 0.006, 0.2, 0.06, 4.9], "200 to 250": [19.4, 0.03, 5.1, 0.18, 58.1], "250 to 300": [14.1, 0.02, 2.4, 0.15, 13.9], "300 to 350": [1.8, 0.002, 0.0, 0.02, 8.4], "350 to 400": [1.4, 0.001, 0.0, 0.02, 3.2], "400 to 450": [0.1, 0.0, 0.0, 0.02, 0.0]}}, "dielectric_response": {"method": "Perturbation theory in r²SCAN+rVV10 by our DFT code, on one shifted k-point, with the ions' part from the harmonic modes at Γ. One soft mode can dominate that part in a cell, so these are medians over cells 2, 3, 5 and 6.", "known_error": "These weren't checked against measurements, and defect levels in a quenched cell's gap can inflate them. In 99 chalcogenide cells the electronic constant was a median 6% above that of a method in VASP, and the static one 9%.", "electronic_dielectric_constant": 7.7, "static_dielectric_constant": 9.65, "mean_born_charges_e": {"As": 1.76, "S": -0.8, "Se": -0.6}}, "run_times": ["r²SCAN+rVV10 relaxation, perturbation theory and Allen–Feldman sums in our DFT code, 2 runs (100 atoms): 1,074 to 1,171 s each on 16 vCPUs (AMD EPYC).", "r²SCAN+rVV10 relaxation, perturbation theory with a field and Allen–Feldman sums in our DFT code, 4 runs (100 atoms): 1,041 to 1,213 s each on 16 vCPUs (AMD EPYC)."]}